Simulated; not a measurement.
{"step": "CoH(PF3)* → CoH* + PF3*", "face": "CoSi(100)", "about": "Part of a network of reactions for the thermal atomic layer deposition of CoSi on itself. The slab was cut from the crystal at rev-vdW-DF2's lattice (a = 4.419 Å), and is 7.5 Å thick, with its lowest 50% of atoms held and Co and Si outermost. In rev-vdW-DF2 it had the lowest surface energy, by only 1 to 3%, of 29 endings of 6 low-index faces that aren't polar, each in its smallest cell, at chemical potentials midway between those of the film's equilibria with its two neighbouring solids. In rev-vdW-DF2's tests of this slab with Cl, CO and an adatom, a finer k-mesh than the energies' moved an energy of adsorption by up to 0.008 eV (0.5%), a wider cell (where the site was the same) by 0.005 eV (0.3%), and more held layers by 0.01 eV (0.7%), where the percentages are of those energies' mean size. The clean slab has no moment in rev-vdW-DF2, but r²SCAN+rVV10 has a magnetic state that is 20 meV an atom lower, which isn't used.", "method": "Plane-wave PAW DFT in our DFT code. rev-vdW-DF2 made the structures and vibrations, from starts that learned potentials proposed, and r²SCAN+rVV10, optB88-vdW and RPBE are single points on those structures. optB88-vdW is close kin to rev-vdW-DF2, so their agreement shows little, and RPBE has no dispersion, so it binds large fragments too weakly. A star marks what is adsorbed. Each fragment is alone in its cell on a clean face, where a film that grows is crowded and rough. Energies are electronic, with no zero-point energy unless they say so. The slab is Co48Si48, with its lowest 48 atoms held, in a cell of 1.17 nm² by 25 Å, with a dipole correction. Its k-mesh is 2×2 shifted for structures and 3×3 for energies, which are extrapolated from a Gaussian smearing of 0.2 eV. Each energy had a search for lower electronic states. rev-vdW-DF2's also tested for a magnet, and the other methods have spin only where it found one. Wavenumbers are with the slab held still, so by the reduced mass the stretch of a bond to one of its atoms is too low, by up to about half where that atom is much the lighter. Reactants and products are each at their lowest found, and apart, from runs that aren't among those timed here. Atoms count as bonded within 1.22 times the sum of their covalent radii plus 0.1 Å, and hollows of different stacking aren't told apart.", "search": "The learned potential PET-MAD began 36 scans and 80 guesses with the bonds half made, and refined the lowest, which it also tried at 24 other places. Another learned potential climbed from 32 copies of the lowest tops. DFT tried 3 of the lowest paths, and a lower one may exist. Moves between sites and conformers are taken to be faster than the step. One calculator jumped between all these structures, which is the likely cause of any warning on its trajectory's energy.", "known_errors": ["Against 15 barriers of small molecules on Ru, Rh, Ir and NiAl, derived from measurements (three are those of functionals that match molecular beams, one of them RPBE), the mean absolute error was 0.41 eV (46% of the mean size) in rev-vdW-DF2, 0.50 (55%) in r²SCAN+rVV10, 0.35 (39%) in optB88-vdW and 0.16 (18%) in RPBE. On average rev-vdW-DF2 put the 7 from the gas 0.56 eV (77%) too low, the 5 splittings on the surface 0.29 eV (31%) too low and the 3 recombinations 0.28 eV (22%) too high. In rev-vdW-DF2, 29 differences between them of over 0.2 eV (0.87 on average) were 58% off, and 86% had the right sign. So rev-vdW-DF2 missed our pass mark (0.2 eV and 25%, with differences under 50% off and 85% right in sign). RPBE met it. Trends between faces are barely tested. No measured case had a halogen, a precursor or a large ligand, or was on Mo or a silicide.", "In all 26 whole reactions that were checked against tabulated enthalpies (of metal halides, carbonyls and RuO₄), all four methods put the way from the gaseous precursor to the film too far uphill, by a mean 1.6 to 1.9 eV a molecule (47% to 57% of the mean size). Their spread doesn't show this error, and how it's shared among the steps is unknown.", "A random 162 steps were searched again on PET-MAD alone, about three times as hard and from another seed. In rev-vdW-DF2 its top was over 0.1 eV lower (about 14% of a typical barrier) in 24, and that much higher in 11. Only 10 of the lower ones were converged saddles that lead to the products, and those were at most 0.5 eV lower.", "As a test of the program alone, VASP made r²SCAN+rVV10 single points on the same structures for 1099 steps of smaller fragments without spin. Its barriers differed from our DFT code's by a mean 0.004 eV (0.6% of their mean size), and by at most 0.03."], "top_above_the_reactants_eV": {"r²SCAN+rVV10": 0.06, "optB88-vdW": 0.04, "RPBE": 0.04}, "reaction_energy_eV": {"rev-vdW-DF2": 0.04, "optB88-vdW": 0.03, "RPBE": -0.04, "signs": "differ, but only by RPBE's"}, "rates": {"about": "By transition-state theory, at kT/h over the highest in free energy of the top and the two sides, with no tunnelling, diffusion or count of equivalent paths. Where two fragments meet, a constant is per site, and is to be multiplied by both coverages. The adsorbate's atoms vibrate harmonically on a rigid slab, with imaginary modes and those under 50 cm⁻¹ raised to that, which understates the entropy of what is loosely bound.", "°C": [200, 300, 400], "forward": {"rev-vdW-DF2_zero_point_change_to_the_top_eV": -0.02, "rev-vdW-DF2_prefactor_over_the_top_at_300_°C_per_s": "1.4e+12", "log10_rate_constant_per_s": {"rev-vdW-DF2": [12.0, 12.0, 12.0], "r²SCAN+rVV10": [11.7, 11.8, 11.8], "optB88-vdW": [11.9, 12.0, 12.0], "RPBE": [11.9, 11.9, 12.0], "range": [0.3, 0.2, 0.2], "range_without_RPBE": [0.3, 0.2, 0.2]}}, "backward": {"rev-vdW-DF2_zero_point_change_to_the_top_eV": -0.01, "rev-vdW-DF2_prefactor_over_the_top_at_300_°C_per_s": "1.4e+12", "log10_rate_constant_per_s": {"rev-vdW-DF2": [12.3, 12.3, 12.3], "r²SCAN+rVV10": [12.1, 12.2, 12.2], "optB88-vdW": [12.1, 12.1, 12.1], "RPBE": [11.3, 11.5, 11.6], "range": [1.0, 0.8, 0.7], "range_without_RPBE": [0.2, 0.2, 0.2]}}}, "in_rev-vdW-DF2": {"apart": {"CoH(PF3)*": "Co to 3 Co and 2 Si; H to 1 Co", "CoH*": "Co to 3 Co and 2 Si; H to 1 Co", "PF3*": "P to 1 Co"}, "along_the_path": {"top": {"eV_against_the_top_on_the_structures_mesh": 0.0, "parting_Co1–F2_Å": 3.1, "bonded": "Co to 3 Co and 2 Si; P to 1 Co; H to 1 Co"}, "after": {"eV_against_the_top_on_the_structures_mesh": 0.0, "parting_Co1–F2_Å": 3.08, "bonded": "Co to 3 Co and 2 Si; P to 1 Co; H to 1 Co"}}, "at_the_top": {"bonds_to_the_slab_Å": {"Co1–Si(s)": [2.15, 2.19], "Co1–Co(s)": [2.44, 2.6, 2.76], "P3–Co(s)": [2.06], "H6–Co(s)": [1.67]}, "own_bonds_Å": {"F2–P3": 1.6, "P3–F4": 1.58, "P3–F5": 1.58, "Co1–H6": 1.64}, "bader_charge_e": -0.57, "bader_charges_e": {"Co1": -0.19, "F2": -0.81, "P3": 2.3, "F4": -0.8, "F5": -0.8, "H6": -0.27}, "work_function_eV": {"clean": 4.79, "with_it": 5.02}, "d_band_centre_of_the_bonded_atoms_when_clean_eV": -1.12, "moment_of_the_cell_μB": 0.96, "largest_move_of_a_slab_atom_Å": 0.21, "wavenumbers_cm-1": "31 39 48 114 186 197 200 204 237 350 352 439 490 771 809 815 1069 1307", "structure_Å": "Co1 0.00 0.00 1.10; F2 -2.52 0.60 2.81; P3 -3.93 0.88 2.11; F4 -4.79 -0.05 3.07; F5 -4.21 2.25 2.85; H6 1.48 0.52 1.60; Co(s) -1.66 0.18 -0.90; Si(s) 0.51 -0.81 -0.83; Si(s) -0.11 1.92 0.06; Co(s) 2.09 0.70 0.06; Co(s) -1.03 -2.29 -0.04; Co(s) -4.12 0.76 0.07"}}, "doubts": ["Some of these results are doubtful; see the notes after them."], "notes_on_the_results": {"doubts": ["CoH* has a moment, but r²SCAN+rVV10 would make the whole slab a magnet. So that method ran without spin, and its energy includes rev-vdW-DF2's change with spin, of -0.10 eV.", "The top has a moment, but r²SCAN+rVV10 would make the whole slab a magnet. So that method ran without spin, and its energy includes rev-vdW-DF2's change with spin, of -0.02 eV."]}, "run_times": ["a search for a fragment's poses with the learned potential PET-MAD (102 atoms): 785 s on 16 vCPUs (AMD EPYC).", "a search for a step's saddles with the learned potential PET-MAD (102 atoms): 3,173 s on 16 vCPUs (AMD EPYC).", "rev-vdW-DF2 search for a saddle and its ends in our DFT code, with the learned potential PET-MAD choosing the steps, 2 runs (102 atoms): 1,709 to 2,155 s each on 16 vCPUs (AMD EPYC).", "rev-vdW-DF2 relaxation of a slab in our DFT code (96 atoms): 26 s on 16 vCPUs (AMD EPYC).", "rev-vdW-DF2 single point on a slab in our DFT code, with a search for lower electronic states, 3 runs (96 to 102 atoms): 18 to 381 s each on 16 vCPUs (AMD EPYC).", "r²SCAN+rVV10 single point on a slab in our DFT code, with a search for lower electronic states, 2 runs (96 to 102 atoms): 173 to 583 s each on 16 vCPUs (AMD EPYC, Intel Xeon).", "optB88-vdW single point on a slab in our DFT code, with a search for lower electronic states (96 atoms): 42 s on 16 vCPUs (AMD EPYC).", "RPBE single point on a slab in our DFT code, with a search for lower electronic states (96 atoms): 36 s on 16 vCPUs (AMD EPYC).", "searches for saddles and their ends with a learned potential, and not DFT (102 atoms): 45 s on one shared H100.", "rev-vdW-DF2 single point on a slab in our DFT code, with a search for lower electronic states (102 atoms): 402 s on 32 vCPUs (AMD EPYC).", "optB88-vdW single point on a slab in our DFT code, with a search for lower electronic states (102 atoms): 1,949 s on 32 vCPUs (Intel Xeon).", "RPBE single point on a slab in our DFT code, with a search for lower electronic states (102 atoms): 767 s on 32 vCPUs (AMD EPYC).", "rev-vdW-DF2 force constants of an adsorbate by finite differences in our DFT code (102 atoms): 1,063 s on 16 vCPUs (AMD EPYC)."]}